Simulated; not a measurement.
{"formula": "Ni12Sn3Sb", "space_group": "P4/mmm", "property": "plasma frequency and Fermi velocity", "method": {"name": "r²SCAN", "program": "The DFT code and BoltzTraP2 26.3.1", "known_error": "In our tests on 28 metals, its plasma frequencies missed the measured ones by 13% in the median and were mostly too high, most of all in the magnets Fe and FeSn, at 1.7 and 2.6 times the measured."}, "notes": ["BoltzTraP2 interpolated the bands from 275 irreducible k-points. The sums over the Fermi surface are at 300 K, without spin–orbit coupling. The plasma frequency is Drude's, unscreened. All electrons are taken to have one mean free path λ, which isn't calculated. Correlations that make electrons heavier are left out."], "structure": {"cell": {"a": 3.689, "c": 14.746}, "sites": [["Ni", "1a", 0, 0, 0], ["Ni", "1b", 0, 0, 0.5], ["Ni", "2g", 0, 0, 0.2514], ["Ni", "4i", 0, 0.5, 0.1251], ["Ni", "4i", 0, 0.5, 0.3761], ["Sn", "1c", 0.5, 0.5, 0], ["Sn", "2h", 0.5, 0.5, 0.2491], ["Sb", "1d", 0.5, 0.5, 0.5]], "relaxed_in": "r²SCAN", "starting_structure": "a calculated one from the Alexandria database"}, "values": {"plasma_frequency_eV": 2.16, "rms_fermi_velocity_1e5_m_per_s": 3.01, "resistivity_times_mean_free_path_1e-16_ohm_m2": 33.1, "lowest_plasma_frequency_eV": 1.86, "highest_plasma_frequency_eV": 2.3, "resistivity_times_mean_free_path_along_best_axis_1e-16_ohm_m2": 28.7, "resistivity_times_mean_free_path_along_worst_axis_1e-16_ohm_m2": 47.5}, "ground_state": {"method": "r²SCAN", "program": "dft", "energy_above_hull_meV_per_atom": 5, "magnetic_order": "none"}, "notes_on_the_results": {"notes": ["The plasma frequency is 2.30 eV in the ab plane and 1.86 along c, with a root mean square of 2.16. On their own k-mesh, these sums have 0.25 states per eV and atom at the Fermi level.", "The resistivity times λ is 28.7 × 10⁻¹⁶ Ω m² in the ab plane and 47.5 along c, with a harmonic mean of 33.1."]}, "run_times": {"this_property": ["r²SCAN single point with band energies, 5 runs (16 atoms, 256 k-points): from 9 s (bands at 56 k-points) to 29 s (bands at 320 k-points) on 16 vCPUs (AMD EPYC), summing to 93 s.", "BoltzTraP2, band interpolation and Boltzmann transport, 3 runs (16 atoms, 14 bands): from 5 s (56 irreducible k-points) to 5 s (275 irreducible k-points) on 4 vCPUs (AMD EPYC), summing to 15 s.", "Together these used 26 vCPU-minutes."]}}